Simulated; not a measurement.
{"formula": "Sc2TeSe2", "space_group": "Immm", "property": "point defect", "of": {"defect": "interstitial Te"}, "method": {"name": "HSE06 supercell at one k-point, with the atoms held where r²SCAN+rVV10 left them after a search in PBEsol, and corrected for its size", "program": "VASP 6.6.1, with our DFT code for the band gap and the permittivities, and pydefect 0.10.1 for the correction"}, "notes": ["Charges from +2 to −2 were calculated, in a supercell of 50 atoms whose images lie 11.4 Å apart. There, at one mean-value k-point, away from Γ, VASP relaxed 24 defect structures with PBEsol, and then, with r²SCAN+rVV10, the best at each charge that the defect held. A relaxation stops, often at its first step in the second functional, once it is predicted to gain under 4 meV more in the first or 8 meV in the second, and that gain is counted. One that runs out of steps may have up to 50 meV left. The size correction (after Kumagai and Oba) uses a static permittivity of 17 to 25 by axis.", "Each charge's spin was chosen at a k-point that splits degenerate levels, and in PBEsol unless another came close there, so a higher one may be the true one. Only its likeliest places were calculated, so a lower one may have been missed. Only the nearest neighbours are listed, so longer bonds may be left out.", "The remaining notes are on the crystal's structure and ground state.", "Without spin–orbit coupling, a narrow gap in r²SCAN+rVV10 of a compound of Sb, Te, Hg or Tl can be too wide as well as too narrow.", "With spin–orbit coupling a gap in r²SCAN+rVV10 is usually too narrow, so it needn't be nearer the real one than the gap without."], "caution": "Some of these results are doubtful; see the notes after them.", "values": {"host_band_gap_eV": 1.34, "stable_charges": [0, -1], "transition_levels": [{"charges": "0/-1", "above_valence_band_eV": 1.33, "below_conduction_band_eV": 0.01}]}, "structure": {"cell": {"a": 3.96, "b": 5.354, "c": 12.522}, "sites": [["Sc", "4i", 0, 0, 0.1687], ["Te", "2b", 0, 0.5, 0.5], ["Se", "4j", 0.5, 0, 0.3142]], "relaxed_in": "r²SCAN+rVV10", "starting_structure": "a calculated one, made by putting other elements into a structure from the Materials Project or the Crystallography Open Database and relaxing it with the learned potential PET-OMat"}, "ground_state": {"method": "r²SCAN+rVV10", "program": "our DFT code", "energy_above_hull_meV_per_atom": 33, "magnetic_order": "none"}, "notes_on_the_results": {"notes": ["VASP then ran HSE06 on five of the defect's structures and on the perfect cell, with the atoms held. Those are the states that were stable in r²SCAN or might become so, and the hybrid hasn't tested any other charge. The valence-band top is the perfect cell's highest level, moved by r²SCAN's step from its k-point to the true top, and the gap of 1.3 eV is HSE06's by our DFT code. These values leave out spin–orbit coupling, which narrows the ground state's gap by 0.15 eV.", "As the Fermi level rises through the gap, the defect's charge goes from 0 to −1. (0/−1) lies 1.33 eV above the valence-band top and 0.01 eV below the conduction-band bottom. No positive state was found to be stable in the gap (though the crossing (+1/0) lies only 0.15 eV inside the valence band).", "Counting from the valence-band top, the study from r²SCAN+rVV10's energies, in the same gap, has (0/−1) at 1.17 eV; (−1/−2) at 1.32 eV.", "At a charge of −1, with one unpaired electron and 56% of the atoms' spin on two Te, it has 1 Te at 2.97 Å, 4 Sc at 3.01 to 3.05 Å and 4 Se at 3.39 Å, and one Te atom has moved 1.5 Å away from it. At a charge of 0, it has 1 Te at 2.78 Å and 4 Sc at 3.06 to 3.09 Å, and one Te atom has moved 1.4 Å away from it.", "Not every starting structure settled in the search for a distortion that traps a hole at a charge of −2, so a lower state at a charge of −1 may have been missed.", "The level (0/−1) lies so near the conduction-band bottom that the charge −1 may not be stable."], "on_the_method": {"known_error": "This sort of defect wasn't checked systematically, but donors' levels deeper than 0.1 eV were 0.3 eV from measured ones on average, and anion vacancies' 0.5 eV."}}, "run_times": {"this_property": ["Our DFT code, r²SCAN single point, 2 runs (5 atoms): 7 s (72 k-points) and 12 s (320 k-points) on 4 vCPUs (AMD EPYC).", "Our DFT code, r²SCAN single point with band energies, 2 runs (5 atoms, 72 k-points): 8 s (bands at 28 k-points) and 10 s (bands at 78 k-points) on 4 vCPUs (AMD EPYC).", "Our DFT code, HSE06 single point with band energies (5 atoms, 135 k-points, bands at 6 k-points): 76 s on 16 vCPUs (AMD EPYC).", "Our DFT code, r²SCAN single point with band energies (5 atoms, 144 k-points, bands at 4 k-points): 7 s on 4 vCPUs (AMD EPYC).", "Our DFT code, r²SCAN DFPT Γ-point phonons, permittivity and Born charges with their ground state (5 atoms, 135 k-points, further k-points of its own for the field's response): 27 s on 16 vCPUs (AMD EPYC).", "pydefect, finite-size charge corrections, 34 runs: 2 to 4 s each on 4 vCPUs, summing to 95 s.", "Its runs, timed or not, include those on the perfect crystal, and the semilocal search for the defect's structures."]}}